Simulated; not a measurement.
{"formula": "Ti6Nb5Au", "space_group": "Immm", "property": "magnetic moments under pressure", "method": {"name": "r²SCAN, from cells of slightly less and more volume with the shape and atoms relaxed, at 0 K", "program": "dft", "known_error": "In our tests of r²SCAN on three strongly magnetic metals, the net moment's fall with pressure was within 12% of the measured one in two of them, but three times too small in YFe₂, and in 29 crystals whose d ln m/d ln V was 1 or more, another meta-GGA found no magnetic order in half, and typically differed by a factor of two in the rest."}, "notes": ["The values leave out spin–orbit coupling.", "The remaining notes are on the crystal's structure and ground state.", "r²SCAN can give a metal moments that are too large, or that the real one lacks, and can choose the wrong order."], "caution": "Some of these results are doubtful; see the notes after them.", "values": {"log_moment_slope_with_log_volume": null, "hydrostatic_bulk_modulus_GPa": 115}, "structure": {"cell": {"a": 4.599, "b": 6.538, "c": 13.758}, "sites": [["Ti", "4g", 0, 0.2467, 0], ["Ti", "8l", 0, 0.2514, 0.3325], ["Nb", "2b", 0, 0.5, 0.5], ["Nb", "4i", 0, 0, 0.1649], ["Nb", "4j", 0.5, 0, 0.3297], ["Au", "2c", 0.5, 0.5, 0]], "relaxed_in": "r²SCAN", "starting_structure": "a calculated one from the Alexandria database"}, "ground_state": {"method": "r²SCAN", "program": "dft", "energy_above_hull_meV_per_atom": 88, "magnetic_order": "antiferromagnetic", "kind_of_order_is_decided_in_this_method": false}, "notes_on_the_results": {"notes": ["With 2% less and more volume (steps of 0.02 in ln V), and the shape and atoms relaxed, in the same magnetic order, the pressure changes by +2.09 and −2.49 GPa, which is a bulk modulus of 115 GPa. Each 1% of volume changes a by −0.01%, b by 0.16% and c by 0.84%.", "The integral of the spin density's size, which is 0.41 μB per atom, changes by −34.93% when squeezed and by +17.47% when stretched. Those make no single slope, as where the spin state changes. The squeezed side alone gives a d ln m/d ln V of 17.47 and the stretched side 8.74, and neither counts as a result.", "Its elastic constants didn't settle whether the structure is mechanically stable, and these results are for it with its symmetry kept.", "The remaining notes are on the crystal's structure and ground state.", "The magnetic order is undecided, since the lowest states are too close to rank with confidence."]}, "run_times": {"this_property": ["r²SCAN relaxation in a fixed cell, 10 runs (12 atoms, 480 k-points, spin-polarised): from 51 s (3 steps) to 4.7 min (5 steps) on 16 vCPUs, summing to 30 min."]}}